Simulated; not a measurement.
{"material": "amorphous SiO₂/largely crystalline HfO₂ with an oxide layer of 50% P and 50% Y", "family": "dipole layers between amorphous silica and largely crystalline hafnia", "design": {"dopant": "P", "codopant": "Y", "share": 50}, "added_cations_1e14_per_cm2": {"P": 3.63, "Y": 3.63}, "method": "Learned potentials made this structure. NEP89 quenched the two films, and PET-MAD relaxed them, and then, with every mass set to 25 u, melted the middle of the stack at 5000 K, held it at 3200 K for 4.5 ps, cooled it to 1400 K in 9 ps and then to 100 K, and relaxed it. r²SCAN at 500 eV (PAW, Γ point, dipole correction) then relaxed it for up to 12 steps, towards 0.12 eV/Å. Atoms tagged 0 stayed where the potentials put them, and those tagged 2 moved as one body. A threshold shift is the vacuum step of a blank, which is the same stack with a layer of HfO₂, less this stack's. In trials with P alone, no chain of bonds joined the silica to the hafnia in 3 of 16 cells. The shift of such a cell is that of two separate faces with the oxide between them, and not of a bonded gate stack.", "check_against_measurements": "This method missed its check: for six elements, differences between mean shifts were 0.32 V off, where 0.25 was allowed and predicting no change gives 0.44. That supports a large change's direction, and not its size. The other quantities are unchecked. No measured shift was compared for P. Measured with Y alone, in other stacks: −0.14 V for 0.1 nm of its oxide, and −0.22 V for 0.7 nm (Zheng et al., IEEE Transactions on Electron Devices, 2022).", "limits": "There is no silicon channel, gate metal or fixed charge, and the layer was put at the interface by hand. The potentials have no explicit long-range electrostatics. PET-MAD's energies favour large dipoles more than r²SCAN's do, so it probably exaggerates differences between layers. The slab's free faces can set its gap.", "note": "This is one small glass. Its step scatters by about 0.8 V from glass to glass, so only the mean of many is a prediction. A state's shares are as the DFT code divides it among the atoms, and another division would give other shares.", "caution": "Some of these results are doubtful; see the notes after them.", "zero_of_the_shifts": "The blank only adds HfO₂ to HfO₂, which should shift nothing, yet its vacuum step lies 0.26 ± 0.05 V from that of the stack with no layer, for an unknown cause. So the zero of these shifts is unsure by about that much, and those from the blank were mostly more negative than the measured ones.", "threshold_shift_of_all_cells_V": {"mean": -0.352, "standard_error": 0.103, "cells": 126, "mean_from_the_stack_with_no_layer": -0.091}, "r2SCAN": {"vacuum_step_hafnia_less_silica_eV": -1.102, "slab_gap_eV": 4.515, "highest_filled_state_shares": {"Si": 0.0, "O": 0.96, "Hf": 0.04, "Y": 0.0, "P": 0.0}, "lowest_empty_state_shares": {"Si": 0.0, "O": 0.39, "Hf": 0.61, "Y": 0.0, "P": 0.0}, "threshold_shift_V": -0.302, "largest_force_left_eV_per_angstrom": 0.119, "dopants": {"P": {"effective_coordination_number": 3.85, "oxygen_bond_angstrom": 1.535, "share_of_its_oxygens_on_Si": 0.07, "share_of_its_oxygens_on_Hf": 0.43}, "Y": {"effective_coordination_number": 5.31, "oxygen_bond_angstrom": 2.246, "share_of_its_oxygens_on_Si": 0.48, "share_of_its_oxygens_on_Hf": 0.33}}, "Si_O_Si_bridges": 44, "oxygens_on_one_Si": 8, "O_O_bonds": 0}, "structure_from_the_learned_potentials": {"cell_angstrom": [10.5, 10.5, 30.0], "elements": "Si O Si O O Si Si O Si O O O O Si O Si O O O O Si O Si O O Si Si Si O O O O Si O O Si O O O Si O O O Si O Si O O O O O O O Si Si O O O O O O O Si Si Si O Si O O Si O O O Hf O O O Hf Hf O Hf O O O O O O O O O O Hf O O O Hf O O O Hf O O O O O Hf O O O Hf O Hf O Hf Hf O Hf O O O O O Hf Hf O Hf Hf O O O Hf O Hf Hf O O Hf O O O Hf O Hf Hf Y Y Y O P O O O O O O O Y P O P O O O O O O O P", "tags": "000011000110111111111010000111101010110101001101010011001110000000001100122111212212122122211111112122112221221221221211122211112212211221222111111111111111111111111111", "positions_angstrom": [[4.75, 7.036, 8.803], [2.42, 5.132, 6.057], [0.911, 1.338, 6.322], [9.968, 1.146, 5.553], [0.527, 3.009, 12.894], [7.21, 5.536, 9.453], [4.015, 5.354, 6.434], [6.361, 6.863, 9.013], [9.177, 10.267, 5.986], [10.239, 7.418, 10.006], [8.363, 10.21, 12.001], [8.077, 5.046, 8.155], [0.144, 5.13, 14.731], [3.878, 0.841, 11.213], [6.335, 4.632, 10.412], [9.354, 10.403, 13.308], [2.269, 4.777, 13.218], [9.455, 9.042, 14.086], [4.488, 0.971, 9.68], [1.924, 8.761, 9.915], [1.742, 4.907, 9.424], [4.184, 5.686, 8.043], [3.1, 8.332, 10.98], [8.884, 2.545, 8.268], [4.571, 6.675, 5.646], [6.017, 2.934, 6.41], [1.333, 4.062, 6.65], [8.196, 0.933, 10.954], [2.739, 7.131, 12.065], [3.126, 6.995, 15.308], [3.657, 9.728, 11.56], [9.097, 10.41, 7.626], [0.628, 4.609, 13.33], [2.568, 8.235, 5.666], [4.789, 1.582, 12.29], [8.727, 3.839, 7.294], [0.341, 0.336, 12.736], [7.048, 0.888, 9.847], [7.56, 3.459, 6.205], [9.954, 5.991, 10.745], [10.188, 4.301, 6.657], [7.88, 2.228, 11.866], [1.618, 2.688, 5.816], [0.97, 7.788, 9.018], [1.836, 6.419, 8.874], [1.324, 1.585, 12.76], [4.386, 8.223, 7.742], [2.364, 1.529, 11.513], [6.209, 0.022, 7.661], [9.603, 0.911, 10.094], [0.701, 8.116, 7.484], [10.209, 9.089, 5.465], [0.193, 4.779, 9.964], [3.196, 5.526, 12.097], [6.171, 10.5, 6.031], [0.667, 1.459, 7.921], [8.329, 5.984, 10.681], [6.568, 2.423, 14.404], [4.276, 7.496, 10.243], [5.818, 1.536, 5.57], [7.659, 10.104, 5.456], [1.819, 3.884, 8.172], [4.148, 8.184, 6.12], [5.887, 1.155, 8.771], [1.2, 8.951, 6.18], [4.926, 4.071, 6.017], [9.696, 1.158, 8.512], [5.078, 9.391, 5.53], [10.41, 5.761, 12.296], [7.937, 2.512, 13.483], [1.77, 10.483, 6.191], [5.759, 2.565, 7.98], [1.493, 0.758, 20.861], [4.259, 2.522, 24.12], [0.259, 9.525, 22.532], [1.325, 4.248, 20.886], [4.119, 4.387, 20.459], [2.316, 0.738, 18.876], [6.925, 7.772, 23.017], [6.757, 9.046, 15.859], [4.262, 6.02, 24.119], [3.116, 0.772, 24.542], [6.665, 4.266, 20.855], [5.558, 7.77, 24.49], [9.305, 3.967, 20.345], [0.261, 6.024, 22.531], [5.51, 9.524, 22.533], [3.67, 2.192, 19.326], [0.306, 4.272, 24.486], [8.035, 2.522, 22.728], [8.038, 6.022, 22.726], [2.551, 4.122, 19.139], [7.261, 7.094, 14.16], [6.702, 7.82, 20.791], [4.072, 6.247, 18.579], [2.694, 7.862, 19.279], [0.994, 8.169, 15.898], [1.155, 2.519, 18.866], [8.366, 4.272, 24.539], [0.068, 5.999, 20.354], [5.507, 2.523, 22.533], [3.117, 7.773, 24.541], [3.721, 9.907, 19.485], [9.487, 7.868, 20.404], [0.256, 2.521, 22.529], [9.511, 2.521, 24.116], [3.115, 4.272, 24.544], [8.545, 9.546, 17.617], [5.557, 4.271, 24.489], [9.514, 9.521, 24.12], [6.191, 0.789, 20.787], [9.51, 6.021, 24.117], [0.309, 0.773, 24.489], [6.516, 2.773, 16.543], [1.674, 4.272, 23.016], [2.787, 9.523, 22.729], [10.486, 2.39, 20.492], [5.51, 6.021, 22.532], [2.792, 4.31, 17.198], [1.578, 6.072, 19.058], [6.239, 2.994, 18.597], [8.368, 0.774, 24.544], [4.261, 9.522, 24.118], [6.924, 0.772, 23.018], [9.304, 5.871, 18.77], [5.444, 9.439, 20.386], [5.324, 6.035, 20.343], [8.857, 1.286, 14.085], [2.784, 2.523, 22.731], [2.788, 6.021, 22.73], [5.352, 2.654, 20.364], [5.557, 0.774, 24.491], [1.674, 0.771, 23.014], [0.015, 9.573, 20.485], [5.13, 4.104, 15.862], [8.036, 9.522, 22.736], [1.676, 7.772, 23.015], [4.182, 7.726, 20.636], [8.367, 7.769, 24.543], [0.308, 7.773, 24.488], [6.923, 4.272, 23.015], [1.443, 7.798, 20.93], [4.076, 5.67, 16.637], [7.897, 4.368, 18.942], [4.454, 2.902, 13.89], [8.053, 7.634, 18.823], [9.853, 7.128, 14.925], [1.207, 9.455, 18.897], [2.914, 0.632, 15.439], [3.101, 8.442, 17.286], [2.169, 0.77, 16.742], [9.424, 0.726, 20.273], [8.094, 3.723, 17.032], [5.74, 6.819, 16.18], [6.782, 0.777, 16.926], [6.259, 9.238, 18.379], [6.861, 5.388, 12.422], [7.127, 9.853, 17.223], [4.661, 5.09, 12.669], [2.49, 8.253, 15.913], [8.215, 7.11, 16.444], [6.661, 5.932, 18.842], [4.294, 1.231, 15.471], [2.259, 1.436, 14.204], [8.187, 4.108, 13.467], [2.92, 9.578, 15.036], [2.798, 4.802, 10.66], [6.966, 7.456, 15.614]]}, "structure_after_r2SCAN": {"cell_angstrom": [10.5, 10.5, 30.0], "elements": "Si O Si O O Si Si O Si O O O O Si O Si O O O O Si O Si O O Si Si Si O O O O Si O O Si O O O Si O O O Si O Si O O O O O O O Si Si O O O O O O O Si Si Si O Si O O Si O O O Hf O O O Hf Hf O Hf O O O O O O O O O O Hf O O O Hf O O O Hf O O O O O Hf O O O Hf O Hf O Hf Hf O Hf O O O O O Hf Hf O Hf Hf O O O Hf O Hf Hf O O Hf O O O Hf O Hf Hf Y Y Y O P O O O O O O O Y P O P O O O O O O O P", "tags": "000011000110111111111010000111101010110101001101010011001110000000001100122111212212122122211111112122112221221221221211122211112212211221222111111111111111111111111111", "positions_angstrom": [[4.75, 7.036, 8.803], [2.42, 5.132, 6.057], [0.911, 1.338, 6.322], [9.968, 1.146, 5.553], [0.461, 3.039, 12.71], [7.196, 5.528, 9.434], [4.015, 5.354, 6.434], [6.361, 6.863, 9.013], [9.177, 10.267, 5.986], [10.223, 7.424, 9.986], [8.229, 10.297, 11.992], [8.077, 5.046, 8.155], [0.149, 5.117, 14.687], [3.771, 0.842, 11.07], [6.302, 4.602, 10.346], [9.203, 10.472, 13.307], [2.236, 4.741, 13.147], [9.224, 9.109, 14.073], [4.439, 0.912, 9.567], [1.913, 8.791, 9.872], [1.704, 4.907, 9.411], [4.184, 5.686, 8.043], [3.072, 8.355, 10.943], [8.884, 2.545, 8.268], [4.571, 6.675, 5.646], [6.017, 2.934, 6.41], [1.333, 4.062, 6.65], [8.193, 0.994, 10.922], [2.628, 7.159, 11.995], [2.996, 7.047, 14.881], [3.626, 9.746, 11.519], [9.097, 10.41, 7.626], [0.576, 4.596, 13.272], [2.568, 8.235, 5.666], [4.64, 1.682, 12.094], [8.727, 3.839, 7.294], [0.202, 0.364, 12.717], [7.023, 0.937, 9.854], [7.56, 3.459, 6.205], [9.918, 6.004, 10.723], [10.188, 4.301, 6.657], [8.005, 2.365, 11.745], [1.618, 2.688, 5.816], [0.97, 7.788, 9.018], [1.824, 6.42, 8.872], [1.205, 1.587, 12.562], [4.386, 8.223, 7.742], [2.204, 1.45, 11.288], [6.209, 0.022, 7.661], [9.604, 0.892, 10.086], [0.701, 8.116, 7.484], [10.209, 9.089, 5.465], [0.155, 4.787, 9.948], [3.118, 5.578, 12.04], [6.171, 10.5, 6.031], [0.667, 1.459, 7.921], [8.299, 5.975, 10.664], [6.432, 2.651, 14.02], [4.248, 7.493, 10.235], [5.818, 1.536, 5.57], [7.659, 10.104, 5.456], [1.819, 3.884, 8.172], [4.148, 8.184, 6.12], [5.887, 1.155, 8.771], [1.2, 8.951, 6.18], [4.926, 4.071, 6.017], [9.696, 1.158, 8.512], [5.078, 9.391, 5.53], [10.406, 5.828, 12.275], [7.946, 2.644, 13.359], [1.77, 10.483, 6.191], [5.759, 2.565, 7.98], [1.131, 0.736, 20.422], [3.879, 2.502, 23.671], [-0.122, 9.506, 22.082], [0.974, 4.229, 20.431], [3.768, 4.378, 19.972], [1.986, 0.712, 18.471], [6.544, 7.752, 22.568], [6.57, 9.035, 15.476], [3.881, 6.001, 23.67], [2.735, 0.753, 24.092], [6.299, 4.256, 20.419], [5.178, 7.751, 24.04], [8.942, 3.91, 19.942], [-0.12, 6.004, 22.082], [5.129, 9.505, 22.084], [3.333, 2.17, 18.89], [-0.074, 4.252, 24.037], [7.654, 2.502, 22.279], [7.657, 6.003, 22.277], [2.195, 4.071, 18.678], [7.134, 7.133, 13.769], [6.352, 7.786, 20.34], [3.79, 6.313, 18.151], [2.377, 7.855, 18.854], [0.872, 8.247, 15.401], [0.814, 2.486, 18.414], [7.985, 4.252, 24.09], [-0.238, 5.996, 19.915], [5.126, 2.504, 22.084], [2.737, 7.753, 24.092], [3.394, 9.902, 19.09], [9.14, 7.848, 19.981], [-0.125, 2.501, 22.079], [9.13, 2.501, 23.667], [2.734, 4.253, 24.095], [8.32, 9.476, 17.291], [5.176, 4.251, 24.04], [9.133, 9.501, 23.67], [5.848, 0.773, 20.361], [9.13, 6.001, 23.667], [-0.072, 0.753, 24.039], [6.265, 2.733, 16.175], [1.294, 4.253, 22.566], [2.407, 9.503, 22.28], [10.132, 2.355, 20.043], [5.129, 6.002, 22.083], [2.538, 4.343, 16.765], [1.267, 6.062, 18.609], [5.935, 2.933, 18.194], [7.987, 0.754, 24.094], [3.881, 9.503, 23.669], [6.544, 0.752, 22.569], [8.977, 5.834, 18.38], [5.114, 9.427, 19.949], [4.98, 6.024, 19.9], [8.729, 1.379, 14.056], [2.404, 2.503, 22.281], [2.408, 6.001, 22.28], [5.001, 2.636, 19.93], [5.177, 0.754, 24.041], [1.293, 0.752, 22.565], [-0.34, 9.549, 20.024], [4.897, 4.112, 15.562], [7.656, 9.503, 22.286], [1.295, 7.752, 22.566], [3.836, 7.718, 20.231], [7.986, 7.75, 24.094], [-0.072, 7.754, 24.038], [6.543, 4.252, 22.566], [1.09, 7.778, 20.48], [3.847, 5.698, 16.256], [7.569, 4.334, 18.539], [4.22, 3.038, 13.626], [7.706, 7.58, 18.424], [9.707, 7.084, 14.636], [0.886, 9.43, 18.451], [2.856, 0.66, 15.128], [2.895, 8.47, 16.889], [2.016, 0.753, 16.369], [9.073, 0.7, 19.814], [7.84, 3.674, 16.66], [5.531, 6.81, 15.704], [6.694, 0.768, 16.489], [5.98, 9.285, 17.95], [6.791, 5.329, 12.365], [6.934, 9.839, 16.839], [4.588, 5.171, 12.585], [2.362, 8.301, 15.485], [7.994, 7.063, 16.076], [6.316, 5.88, 18.385], [4.22, 1.285, 15.235], [2.226, 1.508, 13.93], [8.317, 4.214, 13.392], [2.881, 9.633, 14.661], [2.761, 4.797, 10.632], [6.783, 7.459, 15.219]]}, "notes_on_the_results": {"known_limit": "The melt's height was fixed by an assumed volume for each oxide, mostly near its crystal's, so the added thickness largely repeats that input, and says little about which volumes suit a glass. Also, the blank's own HfO₂ opens about two Si–O–Si bridges a cell, and leaves about four more oxygens on one Si, so a gain in bridges against the blank needn't mean that a layer makes any. "}, "run_times": ["melt and quench of 2 cells with the learned potential PET-MAD, 64 runs (168 atoms): 2,067 to 4,628 s each on 4 vCPUs (AMD EPYC, Intel Xeon).", "r²SCAN relaxation, 128 runs (168 atoms): 126 to 1,154 s each on 16 vCPUs (AMD EPYC, Intel Xeon).", "HSE06 single point, 4 runs (168 atoms): 426 to 1,003 s each on 16 vCPUs (AMD EPYC, Intel Xeon)."]}